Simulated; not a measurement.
{"formula": "YAgGa", "space_group": "P-6m2", "property": "electric field gradients and quadrupole couplings", "method": {"name": "r²SCAN", "program": "dft", "known_error": "In our tests on 74 crystals, 83 quadrupole couplings of various elements lay typically 10% from the measured ones, and within 25% four times in five, though small ones can be far off."}, "notes": ["The gradients are for atoms at rest. Vzz is the tensor's principal value of largest size. A coupling is the size of eQVzz/h, for the isotope's tabulated quadrupole moment Q (Stone, IAEA, INDC(NDS)-0833, 2021). A site's number counts its element's sites in the structure's order."], "caution": "Some of these results are doubtful; see the notes after them.", "structure": {"cell": {"a": 4.557, "c": 7.029}, "sites": [["Y", "1a", 0, 0, 0], ["Y", "1b", 0, 0, 0.5], ["Ag", "2h", "1/3", "2/3", 0.2412], ["Ga", "2i", "2/3", "1/3", 0.2813]], "relaxed_in": "r²SCAN", "starting_structure": "a calculated one from the Open Quantum Materials Database"}, "values": {"sites": {"Y1": {"Vzz_1e21_V_per_m2": -3.37, "asymmetry": 0.0}, "Y2": {"Vzz_1e21_V_per_m2": null}, "Ag": {"Vzz_1e21_V_per_m2": 15.8, "asymmetry": 0.0}, "Ga": {"Vzz_1e21_V_per_m2": 7.96, "asymmetry": 0.0, "Vzz_axis": "along c", "isotope": "69Ga", "quadrupole_coupling_size_MHz": 32.9, "highest_NQR_line_MHz": 16.5}}}, "ground_state": {"method": "r²SCAN", "program": "dft", "energy_above_hull_meV_per_atom": 15, "magnetic_order": "none"}, "notes_on_the_results": {"notes": ["In 10²¹ V/m², Vzz comes out as +0.17 (asymmetry 0.00) at Y2. That isn't given as a value, since it changes much with the k-points.", "By Löwdin's projections, Ga's p orbital along the axis of Vzz holds 0.76 electrons, and the two across it 1.00 each on average. These counts move charge from anions to cations, so they compare only between sites with like neighbours, and to about 0.03 electron. In our tests such counts followed large changes of a gradient, but not always those of about 10%.", "At Y1 and Ag, a coarser mesh of k-points may change the gradient by up to a quarter, or by 0.04 × 10²¹ V/m² where it is small.", "The remaining notes are on the crystal's structure and ground state.", "The crystal lies 15 meV per atom above another structure of this formula, one built by analogy with a form of CeAgGa, in space group Imm2."]}, "run_times": {"this_property": ["r²SCAN single point with electric field gradients (6 atoms, 3,888 k-points): 23 s on 16 vCPUs (Intel Xeon).", "r²SCAN single point with electric field gradients (6 atoms, 1,764 k-points): 35 s on 4 vCPUs (Intel Xeon).", "r²SCAN single point (6 atoms, 847 k-points): 16 s on 4 vCPUs (Intel Xeon).", "Together these used 9.5 vCPU-minutes."]}}